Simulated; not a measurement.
{"formula": "Nb4SnGeB2", "space_group": "P-6m2", "property": "Bader charges", "method": {"name": "r²SCAN, with Bader's analysis of the density", "program": "our DFT code", "known_error": "In our tests on over 100 crystals, our DFT code's and VASP's mean charges of an element differed by 0.01 e in the median, and by about 0.3 e at most, in perchlorates, where our DFT code's match a calculation with all the electrons."}, "notes": ["Sites are numbered by element in the order of the structure's list, and are given only where an element's atoms differ by 0.05 e or more.", "A Bader charge is not an oxidation state: in a salt it's usually smaller, and in an alloy it also counts how the atoms share the space.", "Our own script averages the atoms' charges, and gives any maximum of the density on a bond between two like atoms of a non-metal or metalloid to those atoms.", "Electrons between the atoms, as in an electride, count as an atom's unless the density has a maximum there.", "The values leave out spin–orbit coupling.", "The remaining notes are on the crystal's structure and ground state.", "r²SCAN puts grey tin, the reference for Sn, about 0.1 eV per atom too far below white tin, the metal (against the real difference in Mehl et al., arXiv:2010.07168). So a metal's formation energy can be about 0.1 eV too high for each Sn atom, as our fit to measured intermetallics also finds, with a wide scatter. That changes its energy above the hull only where elemental Sn is a competing phase."], "structure": {"cell": {"a": 3.306, "c": 13.245}, "sites": [["Nb", "2g", 0, 0, 0.3558], ["Nb", "2h", "1/3", "2/3", 0.1704], ["Sn", "1a", 0, 0, 0], ["Ge", "1d", "1/3", "2/3", 0.5], ["B", "2i", "2/3", "1/3", 0.2626]], "relaxed_in": "r²SCAN", "starting_structure": "a calculated one from the Open Quantum Materials Database"}, "values": {"mean_charges_e": {"Nb": 1.18, "Sn": -0.64, "Ge": -0.88, "B": -1.6}, "charges_of_unlike_sites_e": {"Nb1": 1.24, "Nb2": 1.12}, "mean_basin_volumes_Å3": {"Nb": 14.1, "Sn": 24.2, "Ge": 19.8, "B": 12.5}}, "ground_state": {"method": "r²SCAN", "program": "our DFT code", "energy_above_hull_meV_per_atom": 102, "magnetic_order": "none"}, "run_times": {"this_property": ["Our DFT code, r²SCAN single point with Bader charges (8 atoms, 900 k-points): 27 s on 4 vCPUs (AMD EPYC)."]}}